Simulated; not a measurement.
{"formula": "Cd4TeSe3", "space_group": "Pmm2", "property": "point defect", "of": {"defect": "F on Te's site"}, "method": {"name": "r²SCAN+rVV10 supercell at one k-point, searched from several starting structures in PBEsol, corrected for its size, and set against HSE06's band edges", "program": "VASP 6.6.1, with our DFT code for the band edges and the permittivity, and pydefect 0.10.1 for the correction", "known_error": "Twenty donors' levels were 0.15 eV from measured ones on average, but the seven deeper than 0.1 eV were 0.4 off and the worst 1.4; formation energies were 0.5 eV off for Schottky and Frenkel pairs, nearly all in halides, and a like calculation of neutral oxygen vacancies was 0.8 eV off."}, "notes": ["Charges from +1 to −1 were calculated, in a supercell of 48 atoms whose images lie 10.7 Å apart. There, at one mean-value k-point, away from Γ, VASP relaxed 13 defect structures with PBEsol, and then, with r²SCAN+rVV10, the best at each charge that the defect held. A relaxation stops, often at its first step in the second functional, once it is predicted to gain under 4 meV more in the first or 8 meV in the second, and that gain is counted. One that runs out of steps may have up to 50 meV left. The size correction (after Kumagai and Oba) uses a static permittivity of 10.1 to 10.2 by axis.", "F₂ is taken as no richer than at 1000 K and 1 bar, and all else is at 0 K.", "The remaining notes are on the crystal's structure and ground state.", "Without spin–orbit coupling, a narrow gap in r²SCAN+rVV10 of a compound of Sb, Te, Hg or Tl can be too wide as well as too narrow.", "With spin–orbit coupling a gap in r²SCAN+rVV10 is usually too narrow, so it needn't be nearer the real one than the gap without."], "caution": "Some of these results are doubtful; see the notes after them.", "values": {"host_band_gap_eV": 1.28, "stable_charges": [1, -1], "further_charges_may_be_stable": true, "transition_levels": [{"charges": "+1/-1", "above_valence_band_eV": 1.25, "below_conduction_band_eV": 0.03}], "formation_energy_with_fermi_level_at_valence_band_top_eV": {"+1": 0.26, "-1": 2.75}, "formation_energy_with_fermi_level_in_mid_gap_eV": 0.9, "growth_for_these_energies": {"favours_the_defect": "most", "chemical_potentials_from_elements_at_0_K_eV": {"F": -3.79, "Te": -1.03}, "in_equilibrium_with": ["the phases into which the crystal would decompose, in its place", "elemental Cd", "solid CdTe from the Materials Project", "solid CdF₂ from the Materials Project"]}}, "structure": {"cell": {"a": 4.391, "b": 8.786, "c": 6.187}, "sites": [["Cd", "1a", 0, 0, 0], ["Cd", "1b", 0, 0.5, 0.038], ["Cd", "2h", 0.5, 0.2616, 0.5377], ["Te", "1c", 0.5, 0, 0.2792], ["Se", "1d", 0.5, 0.5, 0.278], ["Se", "2g", 0, 0.2585, 0.7789]], "relaxed_in": "r²SCAN+rVV10", "starting_structure": "a calculated one from the Materials Project"}, "ground_state": {"method": "r²SCAN+rVV10", "program": "our DFT code", "energy_above_hull_meV_per_atom": 8, "magnetic_order": "none"}, "notes_on_the_results": {"notes": ["Aligned by the mean electrostatic potential, HSE06's valence-band top lies 0.23 eV below r²SCAN+rVV10's, and its conduction-band bottom 0.23 eV above r²SCAN+rVV10's, whose gap is 0.82 eV with the supercell's settings. These values leave out spin–orbit coupling, which narrows the ground state's gap by 0.12 eV. Unless it is said below, a deep level stays put while those edges move, so its depth changes by that edge's shift.", "The level (+1/−1) takes more than one electron at once, but there the charge 0 lies 0.02 eV higher by a hydrogen-like estimate, so near that a negative U isn't shown.", "At a charge of +1, it has 3 Cd at 2.37 to 2.43 Å, where Te had 4 Cd at 2.80 Å (of which 1 Cd is now 3.94 Å away), and lies 0.6 Å off the site. At a charge of −1, it has 2 Cd at 2.23 Å, where Te had 4 Cd at 2.80 Å (of which 2 Cd are now 3.09 Å away), and lies 1.2 Å off the site, and 2 Cd atoms have moved 0.8 Å towards the defect's site.", "These energies put the crystal 8 meV per atom above its competing phases of other formulas, which is within the functional's error, so it is taken as level with them, which narrows the chemical potentials' range or fixes them.", "The level (+1/−1) lies so near the conduction-band bottom that the charge −1 may not be stable. Only the nearest neighbours are listed, so longer bonds may be left out."]}, "run_times": {"this_property": ["Our DFT code, r²SCAN single point, 2 runs (8 atoms): 9 s (54 k-points) and 18 s (144 k-points) on 4 vCPUs (Intel Xeon 6975P-C).", "Our DFT code, r²SCAN single point with band energies, 3 runs (8 atoms): from 12 s (96 k-points, bands at 4 k-points) to 24 s (108 k-points, bands at 4 k-points) on 4 vCPUs, summing to 55 s.", "Our DFT code, HSE06 single point (8 atoms, 90 k-points): 1.7 min on 16 vCPUs (AMD EPYC).", "Our DFT code, r²SCAN DFPT Γ-point phonons, permittivity and Born charges with their ground state (8 atoms, 96 k-points, 350-point k-mesh for the density and further k-points of its own for the field's response): 2.7 min on 16 vCPUs (Intel Xeon).", "pydefect, finite-size charge corrections, 11 runs: 2 s each on 4 vCPUs (AMD EPYC), summing to 22 s.", "Its runs, timed or not, include those on the perfect crystal, and any on an element, but not those behind its hull of competing phases."]}}